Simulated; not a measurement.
{"formula": "Ba2Ca2BiSbO", "space_group": "I4mm", "property": "electric field gradients and quadrupole couplings", "method": {"name": "r²SCAN+rVV10", "program": "dft", "known_error": "In our tests on 74 crystals, 83 quadrupole couplings of various elements lay typically 10% from the measured ones, and within 25% four times in five, though small ones can be far off."}, "notes": ["The gradients are for atoms at rest. Vzz is the tensor's principal value of largest size. A coupling is the size of eQVzz/h, for the isotope's tabulated quadrupole moment Q (Stone, IAEA, INDC(NDS)-0833, 2021, and for Bi arXiv:2503.19488). A site's number counts its element's sites in the structure's order. The gradients are calculated with harder PAW data than usual, which can change the gradients at elements other than Bi by about a tenth.", "Spin–orbit coupling is left out, which can move the gradients at and beside Bi and Sb. In our tests it moved some heavy elements' by next to nothing, and Bi's in Bi₂Se₃ by over half.", "The remaining notes are on the crystal's structure and ground state.", "The ground state's two gaps alone don't show whether spin–orbit coupling has inverted the bands.", "Without spin–orbit coupling, the gap in r²SCAN+rVV10 of a compound of Pb, Bi or Po can be far wider than the real one, as it is in PbTe and Bi₂Te₃.", "With spin–orbit coupling a gap in r²SCAN+rVV10 is usually too narrow, unless the bands are inverted, so it needn't be nearer the real one than the gap without."], "values": {"sites": {"Ba1": {"Vzz_1e21_V_per_m2": 0.149, "asymmetry": 0.0, "isotope": "137Ba", "quadrupole_coupling_size_MHz": 0.853, "highest_NQR_line_MHz": 0.426}, "Ba2": {"Vzz_1e21_V_per_m2": 1.48, "asymmetry": 0.0, "isotope": "137Ba", "quadrupole_coupling_size_MHz": 8.45, "highest_NQR_line_MHz": 4.22}, "Ca": {"Vzz_1e21_V_per_m2": -3.39, "asymmetry": 0.01, "isotope": "43Ca", "quadrupole_coupling_size_MHz": 3.35, "highest_NQR_line_MHz": 0.718}, "Bi": {"Vzz_1e21_V_per_m2": 7.34, "asymmetry": 0.0, "Vzz_axis": "along c (towards a neighbouring Ba)", "isotope": "209Bi", "quadrupole_coupling_size_MHz": 74.9, "highest_NQR_line_MHz": 12.5}, "Sb": {"Vzz_1e21_V_per_m2": 2.77, "asymmetry": 0.0, "isotope": "121Sb", "quadrupole_coupling_size_MHz": 36.4, "highest_NQR_line_MHz": 10.9}, "O": {"Vzz_1e21_V_per_m2": 0.45, "asymmetry": 0.0, "isotope": "17O", "quadrupole_coupling_size_MHz": 0.28, "highest_NQR_line_MHz": 0.084}}}, "structure": {"cell": {"a": 4.908, "c": 17.73}, "sites": [["Ba", "2a", 0, 0, 0], ["Ba", "2a", 0, 0, 0.3293], ["Ca", "4b", 0, 0.5, 0.1623], ["Bi", "2a", 0, 0, 0.7914], ["Sb", "2a", 0, 0, 0.5368], ["O", "2a", 0, 0, 0.1616]], "relaxed_in": "r²SCAN+rVV10", "starting_structure": "a calculated one from the Open Quantum Materials Database"}, "ground_state": {"method": "r²SCAN+rVV10", "program": "dft", "energy_above_hull_meV_per_atom": 1, "magnetic_order": "none"}, "notes_on_the_results": {"notes": ["By Löwdin's projections, Bi's p orbital along the axis of Vzz holds 1.37 electrons, and the two across it 1.35 each on average. These counts move charge from anions to cations, so they compare only between sites with like neighbours, and to about 0.03 electron. In our tests an imbalance of under 0.2 electron followed the gradient poorly."]}, "run_times": {"this_property": ["r²SCAN+rVV10 single point with electric field gradients (7 atoms, 243 k-points, 800 eV cutoff): 72 s on 4 vCPUs (AMD EPYC).", "r²SCAN+rVV10 single point (7 atoms, 243 k-points): 27 s on 4 vCPUs (AMD EPYC).", "Together these used 6.6 vCPU-minutes."]}}